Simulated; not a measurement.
{"formula": "Ag4ZnSn", "space_group": "P4/mmm", "property": "Bader charges", "method": {"name": "r²SCAN, with Bader's analysis of the density", "program": "our DFT code", "known_error": "In our tests on over 100 crystals, our DFT code's and VASP's mean charges of an element differed by 0.01 e in the median, and by about 0.3 e at most, in perchlorates, where our DFT code's match a calculation with all the electrons."}, "notes": ["Sites are numbered by element in the order of the structure's list, and are given only where an element's atoms differ by 0.05 e or more.", "A Bader charge is not an oxidation state: in a salt it's usually smaller, and in an alloy it also counts how the atoms share the space.", "Our own script averages the atoms' charges, and gives any maximum of the density on a bond between two like atoms of a non-metal or metalloid to those atoms.", "Electrons between the atoms, as in an electride, count as an atom's unless the density has a maximum there.", "The values leave out spin–orbit coupling.", "The remaining notes are on the crystal's structure and ground state.", "r²SCAN puts grey tin, the reference for Sn, about 0.1 eV per atom too far below white tin, the metal (against the real difference in Mehl et al., arXiv:2010.07168). So a metal's formation energy can be about 0.1 eV too high for each Sn atom, as our fit to measured intermetallics also finds, with a wide scatter. That changes its energy above the hull only where elemental Sn is a competing phase."], "caution": "The crystal's structure or ground state is in some doubt; see the notes after the results.", "structure": {"cell": {"a": 3.07, "c": 11.522}, "sites": [["Ag", "2g", 0, 0, 0.3054], ["Ag", "2h", 0.5, 0.5, 0.1395], ["Zn", "1a", 0, 0, 0], ["Sn", "1d", 0.5, 0.5, 0.5]], "relaxed_in": "r²SCAN", "starting_structure": "a calculated one from the Alexandria database"}, "values": {"mean_charges_e": {"Ag": -0.1, "Zn": 0.32, "Sn": 0.09}, "charges_of_unlike_sites_e": {"Ag1": -0.06, "Ag2": -0.15}, "mean_basin_volumes_Å3": {"Ag": 18.2, "Zn": 13.0, "Sn": 22.8}}, "ground_state": {"method": "r²SCAN", "program": "our DFT code", "energy_above_hull_meV_per_atom": 59, "magnetic_order": "none"}, "notes_on_the_results": {"notes": ["The remaining notes are on the crystal's structure and ground state.", "The crystal's relaxation moved far from the starting structure."]}, "run_times": {"this_property": ["Our DFT code, r²SCAN single point with Bader charges (6 atoms, 768 k-points): 15 s on 4 vCPUs (AMD EPYC)."]}}